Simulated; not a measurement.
{"formula": "C14H10ClN3S2", "space_group": "P2_1", "property": "relaxed structure and formation energy", "method": {"name": "r²SCAN+rVV10", "program": "dft", "known_error": "On molecular and organic crystals with hydrogen in our tests, none with a Hubbard U, it put 14 formation energies 0.1 eV per atom below their measured enthalpies, and made volumes 5% too small, on average. Its competing phases and elements may have used any of our builds. Put on one zero, their energies agreed within 0.13 meV per atom in nine of ten, but about one magnetic run in fifty ended in another state."}, "notes": ["The hull is built from a list of measured and predicted phases of these elements, in the same method. Most of those were relaxed by a learned potential and then loosely by DFT, which in a few left the potential's cell as it was.", "The formation energy leaves out zero-point energy, which matters with so much hydrogen.", "The cohesive energy is relative to free atoms, and not to free molecules.", "An organic compound can lie far above the hull and still keep, since its bonds change only over high barriers.", "The groups are judged by their atoms' distances, and leave out bonds to metals.", "A label such as C1 counts that element's sites, in the structure's order.", "The formation energy is relative to graphite, H₂ molecules, N₂ molecules, orthorhombic S₈ and Cl₂ molecules.", "Our list of phases has no other structure of this formula, so none was compared.", "In a crystal of molecules, the gap in r²SCAN+rVV10 was typically 35 to 45% narrower than by G₀W₀ in our tests."], "values": {"formation_energy_eV_per_atom": 0.068, "energy_above_hull_meV_per_atom": 318, "cohesive_energy_eV_per_atom": 5.04, "band_gap_eV": 3.06, "gap_is_direct": true, "least_direct_gap_eV": 3.06, "density_g_per_cm3": 1.59, "volume_Å3_per_atom": 11.11, "magnetic_order": "none", "covalent_groups_of_non_metals_per_formula_unit": {"C14H10ClN3S2": 1}, "dimensions_of_bonding": 0, "is_polar": true, "nearest_neighbours_Å": {"C–H": 1.08, "C–N": 1.16, "C–C": 1.37, "C–S": 1.73, "C–Cl": 1.74}, "neighbours": {"C1, C2, C4 and C7": "1 H at 1.08 Å and 2 C at 1.39 to 1.40 Å (C–C–C 119 to 121°)", "C3": "2 H at 1.09 Å (109° apart), 1 C at 1.52 Å and 1 S at 1.82 Å (C–C–S 108°)", "C5": "3 C (2 at 1.40 and 1 at 1.50 Å)", "C6": "1 H at 1.09 Å, 2 C at 1.50 and 1.52 Å (C–C–C 117°) and 1 S at 1.84 Å", "C8": "1 N at 1.16 Å and 1 C at 1.41 Å (N–C–C 179°)", "C9": "1 H at 1.08 Å and 2 N at 1.31 and 1.37 Å (N–C–N 111°)", "C10": "2 C at 1.39 and 1.40 Å (122° apart) and 1 Cl at 1.74 Å", "C11 and C14": "1 H at 1.08 Å, 1 C at 1.37 Å and 1 N at 1.38 Å (C–C–N 105 to 111°)", "C12": "1 C at 1.37 Å and 2 S at 1.73 Å", "C13": "2 C at 1.37 and 1.41 Å and 1 N at 1.42 Å", "H1, H2, H3, H4, H5, H6, H7, H8, H9 and H10": "1 C at 1.08 to 1.09 Å", "N1": "1 C at 1.16 Å", "N2": "2 C at 1.31 and 1.38 Å (105° apart)", "N3": "3 C (1 at 1.37, 1 at 1.38 and 1 at 1.42 Å)", "S1 and S2": "2 C at 1.73 to 1.84 Å (95 to 96° apart)", "Cl": "1 C at 1.74 Å"}, "lowest_mixture_of_other_formulas": [{"formula": "C", "share_of_atoms": 0.456}, {"formula": "NH4Cl", "space_group": "P-43m", "share_of_atoms": 0.2, "formation_energy_eV_per_atom": -0.706, "structure_is_from": "the Materials Project"}, {"formula": "(NH4)2S5", "space_group": "P2_1/c", "share_of_atoms": 0.167, "formation_energy_eV_per_atom": -0.3, "structure_is_from": "the Materials Project"}, {"formula": "(NH4)2S", "space_group": "Fm-3m", "share_of_atoms": 0.122, "formation_energy_eV_per_atom": -0.377, "structure_is_from": "OQMD"}, {"formula": "C3H6N6", "space_group": "P2_1/c", "share_of_atoms": 0.056, "formation_energy_eV_per_atom": -0.23}], "energy_above_that_mixture_meV_per_atom": 318}, "structure": {"cell": {"a": 5.589, "b": 9.035, "c": 13.272, "beta": 95.84}, "sites": [["C", "2a", -0.0082, 0, 0.0274], ["C", "2a", 0.0665, 0.5189, 0.0759], ["C", "2a", 0.0502, 0.8811, 0.2433], ["C", "2a", 0.0692, 0.9505, 0.8554], ["C", "2a", 0.1854, 0.9118, 0.0651], ["C", "2a", 0.2542, 0.8961, 0.1768], ["C", "2a", 0.2647, 0.8639, 0.8908], ["C", "2a", 0.2708, 0.6948, 0.6029], ["C", "2a", 0.3152, 0.1619, 0.5688], ["C", "2a", 0.3215, 0.8458, -0.0056], ["C", "2a", 0.3614, 0.5221, 0.398], ["C", "2a", 0.3946, 0.0316, 0.3483], ["C", "2a", 0.4607, 0.6036, 0.578], ["C", "2a", 0.4705, 0.5496, 0.3122], ["H", "2a", -0.0321, 0.7713, 0.2386], ["H", "2a", 0.0282, 0.9649, 0.7744], ["H", "2a", 0.0896, 0.4644, 0.7731], ["H", "2a", 0.1142, 0.556, 0.9202], ["H", "2a", 0.2192, 0.5872, 0.102], ["H", "2a", 0.1802, 0.2254, 0.5235], ["H", "2a", 0.2028, 0.4601, 0.4116], ["H", "2a", 0.3738, 0.8111, 0.8385], ["H", "2a", 0.381, 0.8051, 0.1923], ["H", "2a", 0.419, 0.5091, 0.2367], ["N", "2a", 0.1117, 0.7684, 0.6229], ["N", "2a", 0.3288, 0.1367, 0.6665], ["N", "2a", 0.4979, 0.0936, 0.5255], ["S", "2a", 0.1763, 0.9048, 0.374], ["S", "2a", 0.4189, 0.0645, 0.2213], ["Cl", "2a", 0.4286, 0.238, 0.9658]], "relaxed_in": "r²SCAN+rVV10", "before_relaxation": {"source": "a measured one from the Crystallography Open Database", "space_group": "P2_1", "cell": {"a": 5.569, "b": 9.512, "c": 13.372, "beta": 95.05}, "sites": [["C", "2a", 0.0077, 0, 0.0318], ["C", "2a", 0.0492, 0.5109, 0.068], ["C", "2a", 0.0675, 0.883, 0.2489], ["C", "2a", 0.0819, 0.9389, 0.8648], ["C", "2a", 0.1978, 0.9142, 0.0719], ["C", "2a", 0.2686, 0.9014, 0.1834], ["C", "2a", 0.2702, 0.8572, 0.9014], ["C", "2a", 0.2721, 0.6982, 0.6042], ["C", "2a", 0.3159, 0.1597, 0.5706], ["C", "2a", 0.3255, 0.846, 0.0037], ["C", "2a", 0.3638, 0.5314, 0.3998], ["C", "2a", 0.3994, 0.0376, 0.351], ["C", "2a", 0.4622, 0.6078, 0.5776], ["C", "2a", 0.4753, 0.5547, 0.3144], ["H", "2a", 0.0036, 0.7883, 0.242], ["H", "2a", 0.0418, 0.9463, 0.796], ["H", "2a", 0.0614, 0.4486, 0.7708], ["H", "2a", 0.0812, 0.5506, 0.9248], ["H", "2a", 0.1778, 0.5674, 0.0921], ["H", "2a", 0.1946, 0.2122, 0.5361], ["H", "2a", 0.2228, 0.4807, 0.4056], ["H", "2a", 0.3615, 0.8091, 0.8575], ["H", "2a", 0.3797, 0.8219, 0.1945], ["H", "2a", 0.4248, 0.5186, 0.2514], ["N", "2a", 0.1184, 0.7695, 0.6234], ["N", "2a", 0.3268, 0.1392, 0.6646], ["N", "2a", 0.4976, 0.0981, 0.525], ["S", "2a", 0.1821, 0.9149, 0.378], ["S", "2a", 0.4283, 0.0624, 0.2239], ["Cl", "2a", 0.4287, 0.2375, 0.958]]}}, "measured": ["Measured at 294 K: a = 5.569 Å, b = 9.512 Å, c = 13.372 Å and β = 95.05° (Xiao et al., Acta Crystallographica E, 2006; COD 2211054). The relaxed volume is 5.5% smaller. In the measured cell, the relaxed fractional coordinates put every atom but H within 0.19 Å of its measured place, and every H within 0.35 Å. A measured place of H is often rough, above all where it was found with X-rays, which hardly see H and put it too near the atom that it is bonded to. One C atom's nearest N in the measured crystal lies at 1.14 Å, and in the relaxed one those two lie 1.16 Å apart. Either the calculation or the measurement may be at fault, since published coordinates are often much less sure than the cell."], "notes_on_the_results": {"notes": ["DFT reaches this structure both by itself and after a learned potential has taken the relaxation's first steps. No distortion of lower symmetry was looked for, except any that an order of spins or orbitals brings, so the crystal may be unstable against one.", "Its volume ends 6% smaller than in the measured structure from which it began. The calculation leaves out thermal and zero-point expansion.", "The strongest bonds, judged by their lengths, form separate C₁₄H₁₀N₃S₂Cl groups, and the shortest contact between those is H–H at 2.13 Å. Between atoms other than H it is C–Cl at 3.34 Å.", "No moments survive from a start with parallel spins.", "The band gap is direct, at a point near k = (0.46, 0, 0.04). The valence bands are as high at a point near k = (0.42, 0, −0.58), to within 0.01 eV. Here k is in the reciprocal axes of the conventional cell."]}, "run_times": {"relaxation_and_ground_state": ["The learned potential PET-MAD, first guess at the structure, which DFT may not use (60 atoms): 38 s on 4 vCPUs (AMD EPYC).", "r²SCAN+rVV10 single point, 2 runs (60 atoms, 16 k-points, spin-polarised): 18 to 64 s each on 16 vCPUs.", "r²SCAN+rVV10 relaxation, 5 runs (60 atoms): from 14 s (16 k-points, 2 steps) to 63 s (16 k-points, 15 steps) on 16 vCPUs (AMD EPYC), summing to 2.4 min.", "r²SCAN+rVV10 single point with band energies, 3 runs (60 atoms, 16 k-points): from 17 s (bands at 20 k-points) to 36 s (bands at 64 k-points) on 16 vCPUs (AMD EPYC), summing to 76 s.", "Together these used 83 vCPU-minutes."]}}